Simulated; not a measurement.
{"formula": "Cs3InS3", "space_group": "C2/m", "property": "orbital make-up of the electronic states", "method": {"name": "r²SCAN+rVV10, with Löwdin's projections of the states", "program": "our DFT code", "known_error": "In our tests on 61 crystals, our DFT code and VASP agreed within 0.05 eV on a centre and 1 point on a share nine times in ten, but another choice of orbitals often changes a share by 10 to 60% of itself, and typically moves a centre by 0.1 eV, or by 0.3 for an early metal's d and 0.7 for a metal's p."}, "notes": ["Our DFT code projects the states on free atoms' orbitals, made orthogonal by Löwdin's method, and our own script averages over energy, so counts and shares are approximate.", "A shell's centre is the mean energy of the middle 80% of its filled states, over all its element's atoms, and its marks are the means around their 10% and 90% points. Its count includes its share of the bonds, so a formally empty shell has one too.", "Energies are from the valence-band top, and states are counted down to −17 eV. A shell may have gaps between its marks, so its centre is a mean and needn't be a level. Weight in a distant band can pull a mark far out, and the centre too.", "The shares of the highest filled and the lowest empty state are means over any states that are degenerate with them. Those within 0.3 eV can differ, since a flatter band nearby can outweigh that state.", "The empty d shell of Cs isn't projected on, so the other atoms' shares take in part of that weight.", "These states are calculated without spin–orbit coupling, which would split Cs 5p and In 5p.", "The remaining notes are on the crystal's structure and ground state.", "The gap in r²SCAN+rVV10 is typically 20 to 30% too narrow, by our tests."], "caution": "Some of these results are doubtful; see the notes after them.", "structure": {"cell": {"a": 9.286, "b": 13.685, "c": 8.323, "beta": 103.55}, "sites": [["Cs", "4g", 0, 0.1741, 0], ["Cs", "4h", 0, 0.2572, 0.5], ["Cs", "4i", 0.3847, 0, 0.1492], ["In", "4i", 0.1688, 0, 0.6523], ["S", "4i", 0.1036, 0, 0.3396], ["S", "8j", 0.2063, 0.3538, 0.2201]], "relaxed_in": "r²SCAN+rVV10", "starting_structure": "a calculated one, made by putting other elements into a structure from the Materials Project or the Crystallography Open Database and relaxing it with the learned potential PET-OMat"}, "values": {"filled_shells": {"Cs 5p": {"electrons_per_atom": 5.9, "centre_eV": -7.72, "lower_mark_eV": -8.2, "upper_mark_eV": -7.4}, "In 5s": {"electrons_per_atom": 0.9, "centre_eV": -5.5, "lower_mark_eV": -11.7, "upper_mark_eV": -3.8}, "In 5p": {"electrons_per_atom": 1.6, "centre_eV": null, "lower_mark_eV": null, "upper_mark_eV": -1.2}, "S 3p": {"electrons_per_atom": 5.1, "centre_eV": -0.82, "lower_mark_eV": -3.0, "upper_mark_eV": -0.1}}, "shares_within_0.3_eV_of_the_valence_band_top_percent": {"S 3p": 94, "the rest": 5}, "shares_within_0.3_eV_of_the_conduction_band_bottom_percent": {"S 3p": 14, "In 5s": 10, "In 5p": 1, "the rest": 75}, "shares_of_the_highest_filled_state_percent": {"S 3p": 96, "the rest": 4}, "shares_of_the_lowest_empty_state_percent": {"S 3p": 11, "In 5s": 9, "In 5p": 1, "the rest": 80}}, "ground_state": {"method": "r²SCAN+rVV10", "program": "our DFT code", "energy_above_hull_meV_per_atom": 0, "magnetic_order": "none"}, "notes_on_the_results": {"notes": ["Part of In 5p lies far down, among the s bands, which pull its lower mark down to −11.1 eV, and can pull its centre too, which comes out at −4.83 eV, so neither is given as a value.", "The highest energy at which Cs 5p holds most of the states is −7.35 eV, and the next band begins 3.00 eV above that.", "The rest of the states lies in shells that aren't named, such as most elements' outer s, or in no orbital, as between the atoms. At the conduction-band bottom it is so large that the named shells are a poor description. Most metals' empty p shells aren't projected on, so their neighbours' counts and shares take in part of that weight.", "The remaining notes are on the crystal's structure and ground state.", "Learned potentials relaxed some other structures of this formula and put them higher, and DFT didn't calculate them, so one may still be lower."]}, "run_times": {"this_property": ["Our DFT code, r²SCAN+rVV10 single point with density of states (14 atoms, 48 k-points, 448-point k-mesh for the density of states): 55 s on 16 vCPUs (Intel Xeon)."]}}